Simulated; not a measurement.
{"formula": "MgSb4Te7", "space_group": "P-3m1", "property": "surface energy and band edges", "of": {"face": "(0 0 0 1)", "terminations": ["Te, with Sb at 1.67 Å, Te at 3.70 Å and Mg at 5.34 Å beneath it as cut", "Te, with Sb at 1.70 Å, Te at 3.67 Å and Sb at 5.65 Å beneath it as cut"]}, "method": {"name": "r²SCAN+rVV10 on a slab, with HSE06 for the band edges that are marked so", "program": "dft", "known_error": "In our tests on ten faces, ionisation energies were on average 0.4 eV off in HSE06 and 0.8 in r²SCAN, and up to 1.1 and 1.7 too low (MgO), and seven faces' affinities 0.3 and 0.4 eV off on average, and up to 0.9 and 1.2; the surface energy is untested."}, "notes": ["Layers, chains or molecules can stay where the learned potential left them, with forces under the limit, so the outer atoms' moves are unsure.", "The cut breaks no bond between nearest neighbours.", "The slab's two sides differ, so its energy and stress are their means, and any pair of numbers is in the order of the terminations.", "The slab is bare and stoichiometric. A learned potential (PET-OMat) chose its cut and starting positions, from which r²SCAN+rVV10 relaxed it, with its middle held. A reconstruction may have been missed.", "The remaining notes are on the crystal's structure and ground state.", "Without spin–orbit coupling, a narrow gap in r²SCAN+rVV10 of a compound of Sb, Te, Hg or Tl can be too wide as well as too narrow.", "With spin–orbit coupling a gap in r²SCAN+rVV10 is usually too narrow, so it needn't be nearer the real one than the gap without."], "caution": "Some of these results are doubtful; see the notes after them.", "structure": {"cell": {"a": 4.283, "c": 24.042}, "sites": [["Mg", "1a", 0, 0, 0], ["Sb", "2d", "1/3", "2/3", 0.1529], ["Sb", "2d", "1/3", "2/3", 0.4178], ["Te", "1b", 0, 0, 0.5], ["Te", "2c", 0, 0, 0.2222], ["Te", "2d", "1/3", "2/3", 0.6527], ["Te", "2d", "1/3", "2/3", 0.9318]], "relaxed_in": "r²SCAN+rVV10", "starting_structure": "a calculated one, made by putting other elements into a structure from the Materials Project or the Crystallography Open Database and relaxing it with the learned potential PET-OMat", "slab": {"atoms": 24, "thickness_A": 48.1, "surface_cell": {"a": 4.28, "b": 4.28, "gamma": 120.0}}}, "values": {"mean_surface_energy_J_per_m2": 0.16, "cleavage_energy_meV_per_A2": 20.4, "ionisation_energy_eV": [4.61, 4.64], "electron_affinity_eV": [4.18, 4.21], "ionisation_energy_hse06_eV": [4.7, 4.72], "electron_affinity_hse06_eV": [4.12, 4.15], "mean_tensile_surface_stress_averaged_over_directions_N_per_m": 0.2, "outer_atoms_move_out_from_slab_middle_A": [{"Te": 0.0}, {"Te": 0.03}]}, "ground_state": {"method": "r²SCAN+rVV10", "program": "dft", "energy_above_hull_meV_per_atom": 10, "magnetic_order": "none"}, "notes_on_the_results": {"notes": ["The values leave out spin–orbit coupling, which takes the crystal's gap from 0.43 to 0.00 eV, and can move both band edges. If it inverts the bands, the real face may have states that cross the gap."]}, "run_times": {"this_property": ["The learned potential PET-OMat, first guess at the structure, which DFT may not use (12 atoms): 13 s on 4 vCPUs (AMD EPYC).", "The learned potential PET-OMat, screening and relaxations of candidate slabs (at most 128 atoms, 14 faces): 4.5 min on 16 vCPUs (Intel Xeon).", "r²SCAN+rVV10 single point, 2 runs (24 atoms, 49 k-points, cell with vacuum): 18 to 20 s each on 16 vCPUs (Intel Xeon).", "r²SCAN+rVV10 single point, 3 runs (12 atoms): from 16 s (16 k-points, cell with vacuum) to 25 s (49 k-points, cell with vacuum) on 4 vCPUs (Intel Xeon), summing to 62 s.", "r²SCAN+rVV10 relaxation in a fixed cell, 2 runs (36 k-points, cell with vacuum): 19 s (12 atoms, 4 steps) and 29 s (24 atoms, 5 steps) on 16 vCPUs (Intel Xeon).", "r²SCAN+rVV10 single point with band energies (24 atoms, 49 k-points, bands at 16 k-points, cell with vacuum): 51 s on 16 vCPUs (Intel Xeon).", "r²SCAN+rVV10 single point with band energies (12 atoms, 98 k-points, bands at 1 k-point): 22 s on 4 vCPUs (Intel Xeon).", "HSE06 single point with band energies (12 atoms, 98 k-points, bands at 3 k-points): 3.1 min on 16 vCPUs (Intel Xeon).", "HSE06 single point (12 atoms, 16 k-points, cell with vacuum): 1.8 min on 16 vCPUs (Intel Xeon).", "Together these used 3.2 vCPU-hours."]}}